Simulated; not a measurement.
{"formula": "FeS2", "space_group": "Pa-3", "property": "effective masses", "method": {"name": "r²SCAN without spin–orbit coupling or phonons, as the bare bands' conductivity masses, averaged over each edge's carriers at 300 K", "program": "The DFT code and BoltzTraP2 26.3.1"}, "notes": ["The distance to the next band is the least at one k-point, among the states within 0.1 eV of the edge.", "Coordinates of k are in the reciprocal axes of the conventional cell.", "The remaining notes are on the crystal's structure and ground state.", "A real form can lie above another if it is made at high pressure or temperature. DFT can also misrank two forms, as r²SCAN puts rutile above anatase, and hcp Co above bcc."], "caution": "Some of these results are doubtful; see the notes after them.", "values": {"electron_mass_mₑ": 0.46, "electron_density_of_states_mass_mₑ": 0.44, "effective_density_of_conduction_states_at_300_K_per_cm3": 7.4e+18, "conduction_bottom_at": "Γ", "distance_to_the_next_conduction_band_eV": 0.99, "hole_mass_mₑ": 8.2, "hole_density_of_states_mass_mₑ": 24, "effective_density_of_valence_states_at_300_K_per_cm3": 2.9e+21, "valence_top_at": "near k = (0.45, 0, 0)", "distance_to_the_next_valence_band_eV": 0.0}, "structure": {"cell": {"a": 5.403}, "sites": [["Fe", "4a", 0, 0, 0], ["S", "8c", 0.385, 0.385, 0.385]], "relaxed_in": "r²SCAN", "starting_structure": "a measured one from the Crystallography Open Database"}, "ground_state": {"method": "r²SCAN", "program": "dft", "energy_above_hull_meV_per_atom": 11, "magnetic_order": "none"}, "notes_on_the_results": {"notes": ["HSE06 puts the valence top at Γ, so the holes' masses may differ from these.", "The gap of these bands, 0.91 eV, is well under HSE06's with spin–orbit coupling, 2.23, but HSE06 can overstate the gaps of such compounds, so either may be the nearer.", "The remaining notes are on the crystal's structure and ground state.", "The crystal lies 11 meV per atom above another structure of this formula, a measured one (COD 9013067) in space group Pnnm.", "At its size, the gap in r²SCAN is typically 20 to 40% too narrow, by our tests, and can be under half the real one."], "on_the_method": {"known_error": "We have no test on bands as narrow as its holes', whose masses depend strongly on the functional, and whose real carriers often hop as small polarons."}}, "run_times": {"this_property": ["r²SCAN single point with band energies, 2 runs (12 atoms, 128 k-points): 6 s (bands at 35 k-points) and 8 s (bands at 79 k-points) on 4 vCPUs (AMD EPYC).", "r²SCAN single point with band energies, 4 runs (12 atoms, 128 k-points): from 7 s (bands at 251 k-points) to 12 s (bands at 320 k-points) on 16 vCPUs (AMD EPYC), summing to 36 s.", "BoltzTraP2, band interpolation and Boltzmann transport (12 atoms, 11 bands, 523 irreducible k-points): 28 s on 4 vCPUs (AMD EPYC).", "Together these used 12 vCPU-minutes."]}}